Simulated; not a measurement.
{"series": "Capture at the levels of Ru_Ga in zinc-blende GaP", "what_changes": "the charge", "about": "These values are gathered from the members' own records, and the series may have further members that aren't given here. A pair of members is compared in the methods that have both. The methods disagree on it if two put it in opposite orders, each by more than any stated margin, and it's otherwise too close to tell if one is within that margin. Signs are counted likewise. A percentage is null where the mean size is within the margin. Agreement between methods doesn't show that they're right.", "quantities": [{"quantity": "the level above the valence band, in eV", "methods_and_checks": ["DFT, in supercells of 120 to 224 sites, with the screened hybrid HSE06, r²SCAN with 1/ε∞ of exact exchange (DD-r²SCAN), the middle-range hybrid HISS and plain r²SCAN. Each has its own band edges and its own curves, along the line between the two charges' minima. A small v is a vacancy. HSE06's levels passed their lab check, missing 55 measured ones, mostly in Si, Ge and GaN, by 0.13 eV on average (10% of the gap), while HISS's and r²SCAN's failed it. HSE06's differences within a host missed by 0.14 eV, nearly their own mean size, its only three in oxides were about 0.4 eV too shallow, and no gate oxide or silicon nitride was checked."], "members": [{"member": "(+1/0)", "HSE06": 0.83, "DD-r²SCAN": 0.86, "HISS": 0.88, "r²SCAN": 0.67}, {"member": "(0/-1)", "note": "Its own record has further notes.", "HSE06": 1.38, "DD-r²SCAN": 1.41, "HISS": 1.47, "r²SCAN": 1.18}, {"member": "(-1/-2)", "note": "Its own record has further notes.", "HSE06": 1.85, "DD-r²SCAN": 1.86, "HISS": 2.02, "r²SCAN": 1.6}], "agreement": {"margin": 0.03, "all methods": {"on_each_member's_sign": {"agree": 3, "disagree": 0}, "on_each_pair's_order": {"agree": 3, "disagree": 0}}, "DD-r²SCAN against HSE06": {"on_each_member's_sign": {"agree": 3, "disagree": 0}, "on_each_pair's_order": {"agree": 3, "disagree": 0}, "mean_difference": 0.0233, "mean_absolute_difference_as_percent_of_the_mean_size": 1.7, "mean_absolute_difference_in_changes_between_members_as_percent_of_their_mean_size": 2.0}, "HISS against HSE06": {"on_each_member's_sign": {"agree": 3, "disagree": 0}, "on_each_pair's_order": {"agree": 3, "disagree": 0}, "mean_difference": 0.103, "mean_absolute_difference_as_percent_of_the_mean_size": 7.6, "mean_absolute_difference_in_changes_between_members_as_percent_of_their_mean_size": 11.8}, "r²SCAN against HSE06": {"on_each_member's_sign": {"agree": 3, "disagree": 0}, "on_each_pair's_order": {"agree": 3, "disagree": 0}, "mean_difference": -0.203, "mean_absolute_difference_as_percent_of_the_mean_size": 15.0, "mean_absolute_difference_in_changes_between_members_as_percent_of_their_mean_size": 8.8}}}, {"quantity": "the mean of the two charges' relaxation energies, in eV", "methods_and_checks": ["DFT, in supercells of 120 to 224 sites, with the screened hybrid HSE06, r²SCAN with 1/ε∞ of exact exchange (DD-r²SCAN), the middle-range hybrid HISS and plain r²SCAN. Each has its own band edges and its own curves, along the line between the two charges' minima. A small v is a vacancy. These missed their lab check: 20 in HSE06, mostly in GaN, were too large by 0.17 eV on average (53% of their mean), as an offset and not a factor, though changes within a host were good to 28%."], "members": [{"member": "(+1/0)", "HSE06": 0.21, "DD-r²SCAN": 0.2, "HISS": 0.23, "r²SCAN": 0.18}, {"member": "(0/-1)", "note": "Its own record has further notes.", "HSE06": 0.19, "DD-r²SCAN": 0.19, "HISS": 0.22, "r²SCAN": 0.17}, {"member": "(-1/-2)", "note": "Its own record has further notes.", "HSE06": 0.18, "DD-r²SCAN": 0.17, "HISS": 0.19, "r²SCAN": 0.15}], "agreement": {"margin": 0.03, "all methods": {"on_each_member's_sign": {"agree": 3, "disagree": 0}, "on_each_pair's_order": {"agree": 0, "disagree": 0, "too_close_to_tell": 3}}, "DD-r²SCAN against HSE06": {"on_each_member's_sign": {"agree": 3, "disagree": 0}, "on_each_pair's_order": {"agree": 0, "disagree": 0, "too_close_to_tell": 3}, "mean_difference": -0.00667, "mean_absolute_difference_as_percent_of_the_mean_size": 3.4, "mean_absolute_difference_in_changes_between_members_as_percent_of_their_mean_size": null}, "HISS against HSE06": {"on_each_member's_sign": {"agree": 3, "disagree": 0}, "on_each_pair's_order": {"agree": 0, "disagree": 0, "too_close_to_tell": 3}, "mean_difference": 0.02, "mean_absolute_difference_as_percent_of_the_mean_size": 10.3, "mean_absolute_difference_in_changes_between_members_as_percent_of_their_mean_size": null}, "r²SCAN against HSE06": {"on_each_member's_sign": {"agree": 3, "disagree": 0}, "on_each_pair's_order": {"agree": 0, "disagree": 0, "too_close_to_tell": 3}, "mean_difference": -0.0267, "mean_absolute_difference_as_percent_of_the_mean_size": 13.8, "mean_absolute_difference_in_changes_between_members_as_percent_of_their_mean_size": null}}}, {"quantity": "the classical barrier to capturing an electron, in eV, where the level is in the gap and the curves give one under 2.5", "methods_and_checks": ["DFT, in supercells of 120 to 224 sites, with the screened hybrid HSE06, r²SCAN with 1/ε∞ of exact exchange (DD-r²SCAN), the middle-range hybrid HISS and plain r²SCAN. Each has its own band edges and its own curves, along the line between the two charges' minima. A small v is a vacancy. These missed their lab check: half of 16 in HSE06 were 0.12 to 2.3 eV where the measured activation energy is under 0.09, so a high one doesn't show that the real capture is slow."], "members": [{"member": "(+1/0)", "note": "HSE06's, DD-r²SCAN's, HISS's and r²SCAN's rest on an extended curve."}, {"member": "(0/-1)", "note": "Its own record has further notes. HSE06's, DD-r²SCAN's, HISS's and r²SCAN's rest on an extended curve."}, {"member": "(-1/-2)", "note": "Its own record has further notes.", "HSE06": 0.09, "DD-r²SCAN": 0.19, "HISS": 0.17, "r²SCAN": 0.02}]}, {"quantity": "the classical barrier to capturing a hole, in eV, where the level is in the gap and the curves give one under 2.5", "methods_and_checks": ["DFT, in supercells of 120 to 224 sites, with the screened hybrid HSE06, r²SCAN with 1/ε∞ of exact exchange (DD-r²SCAN), the middle-range hybrid HISS and plain r²SCAN. Each has its own band edges and its own curves, along the line between the two charges' minima. A small v is a vacancy. These missed their lab check: half of 16 in HSE06 were 0.12 to 2.3 eV where the measured activation energy is under 0.09, so a high one doesn't show that the real capture is slow."], "members": [{"member": "(+1/0)"}, {"member": "(0/-1)", "note": "Its own record has further notes. HSE06's, DD-r²SCAN's, HISS's and r²SCAN's rest on an extended curve."}, {"member": "(-1/-2)", "note": "Its own record has further notes. HSE06's is over 2.5."}]}]}